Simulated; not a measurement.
{"formula": "YMgAu2", "space_group": "P4/mmm", "property": "electric field gradients and quadrupole couplings", "method": {"name": "r²SCAN", "program": "dft", "known_error": "These runs use's own PAW data, which differ from the ground state's."}, "notes": ["The gradients are for atoms at rest. Vzz is the tensor's principal value of largest size. A coupling is the size of eQVzz/h, for the isotope's tabulated quadrupole moment Q (Stone, IAEA, INDC(NDS)-0833, 2021).", "Spin–orbit coupling is left out, which can move the gradients at and beside Au. In our tests it moved some heavy elements' by next to nothing, and Bi's in Bi₂Se₃ by over half."], "caution": "Some of these results are doubtful; see the notes after them.", "structure": {"cell": {"a": 3.437, "c": 6.901}, "sites": [["Y", "1a", 0, 0, 0], ["Mg", "1b", 0, 0, 0.5], ["Au", "2h", 0.5, 0.5, 0.2698]], "relaxed_in": "r²SCAN", "starting_structure": "a calculated one from the Alexandria database"}, "values": {"sites": {"Y": {"Vzz_1e21_V_per_m2": -2.6, "asymmetry": 0.0}, "Mg": {"Vzz_1e21_V_per_m2": -0.06, "asymmetry": 0.0, "isotope": "25Mg", "quadrupole_coupling_size_MHz": 0.271, "highest_NQR_line_MHz": 0.081}, "Au": {"Vzz_1e21_V_per_m2": -6.17, "asymmetry": 0.0, "Vzz_axis": "along c (towards a neighbouring Au)", "isotope": "197Au", "quadrupole_coupling_size_MHz": 81.7, "highest_NQR_line_MHz": 40.8}}}, "ground_state": {"method": "r²SCAN", "program": "dft", "energy_above_hull_meV_per_atom": 64, "magnetic_order": "none"}, "notes_on_the_results": {"notes": ["By Löwdin's projections in the DFT code, Au's d orbitals hold 9.70 electrons, and dxy + dx²−y² − (dxz + dyz)/2 − dz² is 0.00, with z along the axis of Vzz. These counts move charge from anions to cations, so they compare only between sites with like neighbours, and to about 0.03 electron. A positive imbalance makes Vzz more positive, but uneven p orbitals, which aren't counted, often outweigh it.", "The gradient at Au is less sure than the known error says. Those of linear gold(I) were 11 to 38% too small, and those of square-planar gold(III) up to 1.9 mm/s off, most of all where the measured one is near zero.", "At Y and Mg, a coarser mesh of k-points may change the gradient by up to a quarter, or by 0.04 × 10²¹ V/m² where it is small.", "The remaining notes are on the crystal's structure and ground state.", "The crystal lies 64 meV per atom above another structure of this formula, one from OQMD in space group P6_3/mmc."]}, "run_times": {"this_property": ["r²SCAN single point with electric field gradients (4 atoms, 12,500 k-points): 52 s on 4 vCPUs (Intel Xeon).", "r²SCAN single point with electric field gradients on a coarser k-mesh as a check (4 atoms, 4,624 k-points): 45 s on 4 vCPUs (Intel Xeon).", "r²SCAN single point (4 atoms, 2,560 k-points): 16 s on 4 vCPUs (Intel Xeon).", "Together these used 7.5 vCPU-minutes."]}}